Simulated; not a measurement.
{"series": "recombinative desorption, as the reaction changes (crystal: Ge; face: (001)-2×1; cover of the other sites: H; site: neighbouring atoms of two dimers in one row; a guest atom: with one As atom as the first atom's partner in its dimer)", "what_changes": "the reaction", "about": "These values are gathered from the members' own records, and the series may have further members that aren't given here. A pair of members is compared in the methods that have both. The methods disagree on it if two put it in opposite orders, each by more than any stated margin, and it's otherwise too close to tell if one is within that margin. Signs are counted likewise. A percentage is null where the mean size is within the margin. Agreement between methods doesn't show that they're right.", "quantities": [{"quantity": "the largest rise on the whole way from the reactants to the products, any desorption included, in eV", "methods_and_checks": ["Plane-wave PAW DFT on slabs in the DFT code, with no zero-point terms. A learned potential proposed the structures, r²SCAN+rVV10 converged them, and any other method is a single point on those. This sort of step missed our check against measurements. Against 6 measured barriers to the desorption of H₂ from Si, Ge and diamond, and of HCl and HBr from Ge, with zero-point terms added and the lowest of our mechanisms for each, r²SCAN+rVV10 was off by 0.33 eV on average (15% of their mean size), and too high in 4. On the same structures the error was 0.34 eV (15%) in HSE06-D3(BJ), 0.43 eV (19%) in rev-vdW-DF2, 0.49 eV (21%) in RPBE. Of 8 differences over 0.3 eV between those cases, r²SCAN+rVV10 had the right sign in 8, and was off by 0.63 eV (39%) on average. Most of the references rest on desorption peaks with an assumed prefactor, and are uncertain by about 15%. The largest misses, on diamond, are each for one mechanism. RPBE has no dispersion term, so can put a state that dispersion binds, as it does a large adsorbed molecule, far too high. The methods' agreement is therefore also counted without it."], "members": [{"member": "Cl* + H* → HCl(g), at neighbouring atoms of two dimers in one row (Ge–Cl and Ge–H)", "note": "No saddle was found.", "r²SCAN+rVV10": 2.3, "HSE06-D3(BJ)": 2.28, "rev-vdW-DF2": 1.85, "RPBE": 1.57}, {"member": "H* + H* → H₂(g), at neighbouring atoms of two dimers in one row (Ge–H and Ge–H)", "r²SCAN+rVV10": 1.64, "HSE06-D3(BJ)": 1.71, "rev-vdW-DF2": 1.32, "RPBE": 1.39}], "agreement": {"margin": 0.03, "all methods but RPBE": {"on_each_member's_sign": {"agree": 2, "disagree": 0}, "on_each_pair's_order": {"agree": 1, "disagree": 0}}, "all methods": {"on_each_member's_sign": {"agree": 2, "disagree": 0}, "on_each_pair's_order": {"agree": 1, "disagree": 0}}, "HSE06-D3(BJ) against r²SCAN+rVV10": {"on_each_member's_sign": {"agree": 2, "disagree": 0}, "on_each_pair's_order": {"agree": 1, "disagree": 0}, "mean_difference": 0.025, "mean_absolute_difference_as_percent_of_the_mean_size": 2.3, "mean_absolute_difference_in_changes_between_members_as_percent_of_their_mean_size": 13.6}, "rev-vdW-DF2 against r²SCAN+rVV10": {"on_each_member's_sign": {"agree": 2, "disagree": 0}, "on_each_pair's_order": {"agree": 1, "disagree": 0}, "mean_difference": -0.385, "mean_absolute_difference_as_percent_of_the_mean_size": 19.5, "mean_absolute_difference_in_changes_between_members_as_percent_of_their_mean_size": 19.7}, "RPBE against r²SCAN+rVV10": {"on_each_member's_sign": {"agree": 2, "disagree": 0}, "on_each_pair's_order": {"agree": 1, "disagree": 0}, "mean_difference": -0.49, "mean_absolute_difference_as_percent_of_the_mean_size": 24.9, "mean_absolute_difference_in_changes_between_members_as_percent_of_their_mean_size": 72.7}}}, {"quantity": "the reaction energy, in eV", "methods_and_checks": ["Plane-wave PAW DFT on slabs in the DFT code, with no zero-point terms. A learned potential proposed the structures, r²SCAN+rVV10 converged them, and any other method is a single point on those. This sort of step missed our check against measurements. Against 6 measured barriers to the desorption of H₂ from Si, Ge and diamond, and of HCl and HBr from Ge, with zero-point terms added and the lowest of our mechanisms for each, r²SCAN+rVV10 was off by 0.33 eV on average (15% of their mean size), and too high in 4. On the same structures the error was 0.34 eV (15%) in HSE06-D3(BJ), 0.43 eV (19%) in rev-vdW-DF2, 0.49 eV (21%) in RPBE. Of 8 differences over 0.3 eV between those cases, r²SCAN+rVV10 had the right sign in 8, and was off by 0.63 eV (39%) on average. Most of the references rest on desorption peaks with an assumed prefactor, and are uncertain by about 15%. The largest misses, on diamond, are each for one mechanism. RPBE has no dispersion term, so can put a state that dispersion binds, as it does a large adsorbed molecule, far too high. The methods' agreement is therefore also counted without it."], "members": [{"member": "Cl* + H* → HCl(g), at neighbouring atoms of two dimers in one row (Ge–Cl and Ge–H)", "r²SCAN+rVV10": 2.3, "HSE06-D3(BJ)": 2.28, "rev-vdW-DF2": 1.85, "RPBE": 1.57}, {"member": "H* + H* → H₂(g), at neighbouring atoms of two dimers in one row (Ge–H and Ge–H)", "r²SCAN+rVV10": 1.55, "HSE06-D3(BJ)": 1.56, "rev-vdW-DF2": 1.08, "RPBE": 0.97}], "agreement": {"margin": 0.03, "all methods but RPBE": {"on_each_member's_sign": {"agree": 2, "disagree": 0}, "on_each_pair's_order": {"agree": 1, "disagree": 0}}, "all methods": {"on_each_member's_sign": {"agree": 2, "disagree": 0}, "on_each_pair's_order": {"agree": 1, "disagree": 0}}, "HSE06-D3(BJ) against r²SCAN+rVV10": {"on_each_member's_sign": {"agree": 2, "disagree": 0}, "on_each_pair's_order": {"agree": 1, "disagree": 0}, "mean_difference": -0.005, "mean_absolute_difference_as_percent_of_the_mean_size": 0.8, "mean_absolute_difference_in_changes_between_members_as_percent_of_their_mean_size": 4.0}, "rev-vdW-DF2 against r²SCAN+rVV10": {"on_each_member's_sign": {"agree": 2, "disagree": 0}, "on_each_pair's_order": {"agree": 1, "disagree": 0}, "mean_difference": -0.46, "mean_absolute_difference_as_percent_of_the_mean_size": 23.9, "mean_absolute_difference_in_changes_between_members_as_percent_of_their_mean_size": 2.7}, "RPBE against r²SCAN+rVV10": {"on_each_member's_sign": {"agree": 2, "disagree": 0}, "on_each_pair's_order": {"agree": 1, "disagree": 0}, "mean_difference": -0.655, "mean_absolute_difference_as_percent_of_the_mean_size": 34.0, "mean_absolute_difference_in_changes_between_members_as_percent_of_their_mean_size": 20.0}}}]}